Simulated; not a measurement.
{"formula": "Mg6SiO8", "space_group": "Fm-3m", "property": "relaxed structure and formation energy", "method": {"name": "r²SCAN", "program": "dft", "known_error": "On oxides and halides in our tests, it missed measured formation enthalpies by 0.07 eV per atom and volumes by 1% on average. Its competing phases and elements may have used one too. Put on one zero, their energies agreed within 0.13 meV per atom in nine of ten, but about one magnetic run in fifty ended in another state."}, "notes": ["A learned potential took the relaxation's first steps, and DFT finished it. No distortion of lower symmetry was looked for, except any that an order of spins or orbitals brings, so the crystal may be unstable against one.", "The hull is built from a list of measured and predicted phases of these elements, in the same method. Most of those were relaxed by a learned potential and then loosely by DFT, which in a few left the potential's cell as it was.", "A label such as O1 counts that element's sites, in the structure's order.", "The formation energy is relative to hcp Mg, diamond Si and O₂ molecules.", "Our list of phases has no other structure of this formula, so none was compared.", "The gap in r²SCAN is typically 20 to 30% too narrow, by our tests."], "values": {"formation_energy_eV_per_atom": -2.978, "energy_above_hull_meV_per_atom": 45, "cohesive_energy_eV_per_atom": 5.49, "band_gap_eV": 5.86, "gap_is_direct": false, "least_direct_gap_eV": 5.89, "density_g_per_cm3": 3.5, "volume_Å3_per_atom": 9.55, "magnetic_order": "none", "dimensions_of_bonding": 3, "is_polar": false, "nearest_neighbours_Å": {"Si–O": 1.82, "Mg–O": 2.08}, "neighbours": {"Mg": "6 O (2 at 2.08 and 4 at 2.09 Å) [MgO₆ octahedron, angles 76 to 104°]", "Si": "6 O at 1.82 Å [SiO₆ octahedron]", "O1": "6 Mg at 2.08 Å", "O2": "1 Si at 1.82 Å and 4 Mg at 2.09 Å"}, "shortest_distances_of_other_pairs_Å": {"Mg–Mg": 2.94, "Mg–Si": 2.94}, "lowest_mixture_of_other_formulas": [{"formula": "MgO", "space_group": "Fm-3m", "share_of_atoms": 0.533, "formation_energy_eV_per_atom": -2.973, "structure_is_from": "the Materials Project"}, {"formula": "Mg2SiO4", "space_group": "Pnma", "share_of_atoms": 0.467, "formation_energy_eV_per_atom": -3.079, "structure_is_from": "the Materials Project"}], "energy_above_that_mixture_meV_per_atom": 45}, "structure": {"cell": {"a": 8.307}, "sites": [["Mg", "24d", 0, 0.25, 0.25], ["Si", "4a", 0, 0, 0], ["O", "8c", 0.25, 0.25, 0.25], ["O", "24e", 0.2188, 0, 0]], "relaxed_in": "r²SCAN", "before_relaxation": {"source": "a calculated one from the Alexandria database", "space_group": "Fm-3m", "cell": {"a": 8.406}, "sites": [["Mg", "24d", 0, 0.25, 0.25], ["Si", "4a", 0, 0, 0], ["O", "8c", 0.25, 0.25, 0.25], ["O", "24e", 0.2187, 0, 0]]}}, "notes_on_the_results": {"notes": ["Through its 6 O, Mg shares edges with 8 Mg and 2 Si, and corners with 6 Mg (Mg–O–Mg 166 to 180°). Through its 6 O, Si shares edges with 12 Mg.", "The relaxed crystal is itself among the listed phases, one from Alexandria.", "No moments survive from a start with parallel spins.", "The band gap is indirect, from a point near k = (0.24, 0.24, 0.05) to Γ. At their nearest, the two edges' k-points lie 0.26 Å⁻¹ apart. The least direct gap lies at Γ. Here k is in the reciprocal axes of the conventional cell."]}, "run_times": {"relaxation_and_ground_state": ["The learned potential PET-MAD, first guess at the structure, which DFT may not use (15 atoms): 17 s on 4 vCPUs (AMD EPYC).", "r²SCAN single point, 2 runs (15 atoms): 10 s (7×7×7 k-mesh) and 13 s (4×4×4 k-mesh, spin-polarised) on 4 vCPUs (Intel Xeon).", "r²SCAN relaxation (15 atoms, 4×4×4 k-mesh, 5 steps): 8 s on 4 vCPUs (Intel Xeon 6975P-C).", "r²SCAN single point with band energies, 2 runs (15 atoms, 4×4×4 k-mesh): 4 s (bands at 33 k-points) and 5 s (bands at 9 k-points) on 4 vCPUs (Intel Xeon 6975P-C).", "Together these used 3.8 vCPU-minutes."]}}